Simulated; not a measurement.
{"material": "amorphous SiO₂/largely crystalline HfO₂ with an oxide layer of 75% Ge and 25% Pa", "family": "dipole layers between amorphous silica and largely crystalline hafnia", "design": {"dopant": "Pa", "codopant": "Ge", "share": 75}, "added_cations_1e14_per_cm2": {"Ge": 5.44, "Pa": 1.81}, "method": "Learned potentials made this structure. NEP89 quenched the two films, and PET-MAD relaxed them, and then, with every mass set to 25 u, melted the middle of the stack at 5000 K, held it at 3200 K for 4.5 ps, cooled it to 1400 K in 9 ps and then to 100 K, and relaxed it. r²SCAN at 500 eV (PAW, Γ point, dipole correction) then relaxed it for up to 12 steps, towards 0.12 eV/Å. Atoms tagged 0 stayed where the potentials put them, and those tagged 2 moved as one body. The undoped stacks' and crystalline oxides' values were calculated beforehand in the DFT code, with the same PAW files. A threshold shift is the vacuum step of a blank, which is the same stack with a layer of HfO₂, less this stack's.", "check_against_measurements": "This method missed its check: for six elements, differences between mean shifts were 0.32 V off, where 0.25 was allowed and predicting no change gives 0.44. That supports a large change's direction, and not its size. The other quantities are unchecked. No measured shift was compared for Ge. No measured shift was compared for Pa.", "limits": "There is no silicon channel, gate metal or fixed charge, and the layer was put at the interface by hand. The potentials have no explicit long-range electrostatics. PET-MAD's energies favour large dipoles more than r²SCAN's do, so it probably exaggerates differences between layers. The slab's free faces can set its gap. The melt's height is fixed by an assumed volume for each oxide, which the added thickness mostly repeats.", "note": "This is one small glass. Its step scatters from glass to glass by 0.6 to 1.2 V, depending on the layer, so only the mean of many is a prediction. A state's shares are as the DFT code divides it among the atoms, and another division would give other shares.", "zero_of_the_shifts": "The blank only adds HfO₂ to HfO₂, which should shift nothing, yet its vacuum step lies 0.26 ± 0.05 V from that of the stack with no layer, for an unknown cause. So the zero of these shifts is unsure by about that much, and those from the blank were mostly more negative than the measured ones. This layer's mean shift is negative from the blank and positive from the stack with no layer, so the calculation doesn't show which way it moves a threshold.", "threshold_shift_of_all_cells_V": {"mean": -0.126, "standard_error": 0.066, "cells": 125, "mean_from_the_stack_with_no_layer": 0.135}, "r2SCAN": {"vacuum_step_hafnia_less_silica_eV": -1.186, "slab_gap_eV": 3.315, "highest_filled_state_shares": {"Si": 0.0, "O": 0.95, "Hf": 0.05, "Ge": 0.0, "Pa": 0.0}, "lowest_empty_state_shares": {"Si": 0.0, "O": 0.12, "Hf": 0.02, "Ge": 0.0, "Pa": 0.86}, "threshold_shift_V": 0.334, "largest_force_left_eV_per_angstrom": 0.114, "dopants": {"Ge": {"effective_coordination_number": 4.14, "oxygen_bond_angstrom": 1.774, "share_of_its_oxygens_on_Si": 0.17, "share_of_its_oxygens_on_Hf": 0.65}, "Pa": {"effective_coordination_number": 5.61, "oxygen_bond_angstrom": 2.191, "share_of_its_oxygens_on_Si": 0.17, "share_of_its_oxygens_on_Hf": 0.67}}, "Si_O_Si_bridges": 45, "oxygens_on_one_Si": 6, "O_O_bonds": 0}, "structure_from_the_learned_potentials": {"cell_angstrom": [10.5, 10.5, 29.0], "elements": "Si O Si O O O O O O Si O O O O Si Si O Si O Si O O O O Si O Si Si O O Si O O Si Si Si O O O Si O Si O O O Si Si Si Si O O O O O O O O O O O Si Si O O Si O O Si O O O O O O O Hf Hf O O Hf O O O Hf O O Hf O Hf O O Hf O Hf O O Hf Hf O O Hf O O Hf O O O O Hf Hf Hf O O O O O Hf O Hf O O O O O O O O Hf Hf O O O Hf Hf Hf O O O O O O Hf Hf O O O O O O Ge O Ge Ge O O O O Ge Pa O O O O Ge Pa O O O Ge", "tags": "0001010000110101000111100111100111110110010100100001100100011101111000111121211111212121212121111122121121212222111221222221121112212212122212221111111111111111111111111", "positions_angstrom": [[9.522, 5.212, 6.29], [1.116, 10.161, 7.501], [8.882, 2.516, 6.283], [1.856, 10.047, 11.572], [2.77, 6.05, 5.458], [9.368, 0.706, 13.266], [8.828, 3.955, 5.506], [6.67, 3.954, 8.856], [2.35, 8.626, 5.576], [1.227, 9.735, 5.911], [0.796, 7.756, 12.601], [9.535, 5.742, 12.309], [7.623, 1.512, 6.016], [4.307, 7.94, 10.187], [9.323, 7.994, 6.23], [3.449, 4.462, 9.027], [2.025, 3.406, 5.195], [4.542, 7.228, 8.741], [2.175, 1.933, 7.246], [2.912, 0.646, 11.065], [9.765, 9.527, 9.697], [0.2, 1.316, 9.012], [2.578, 2.13, 11.558], [5.944, 7.46, 7.922], [6.15, 8.318, 6.542], [4.414, 0.239, 11.572], [9.976, 7.237, 11.854], [9.462, 7.998, 9.262], [2.831, 0.605, 9.442], [8.635, 5.38, 7.658], [1.447, 2.0, 5.789], [8.617, 1.338, 10.39], [6.077, 2.032, 10.686], [7.358, 8.404, 11.096], [9.457, 4.301, 11.57], [1.977, 3.633, 11.591], [1.71, 0.561, 5.068], [4.231, 3.081, 9.253], [6.131, 7.832, 11.978], [3.375, 7.465, 6.026], [9.518, 6.581, 5.448], [5.97, 0.575, 11.373], [7.717, 8.217, 6.122], [4.484, 5.675, 9.19], [3.365, 7.484, 7.651], [2.111, 4.739, 6.172], [1.908, 8.935, 12.76], [8.258, 4.146, 8.633], [6.875, 0.624, 7.182], [3.033, 4.495, 7.467], [9.944, 7.774, 7.736], [3.415, 8.306, 12.662], [0.364, 3.527, 11.609], [5.924, 9.937, 6.635], [8.842, 2.826, 7.881], [6.779, 9.87, 10.64], [4.935, 7.755, 5.571], [0.576, 4.932, 6.67], [10.242, 9.147, 5.542], [10.353, 7.107, 10.268], [9.282, 0.472, 9.184], [5.763, 2.677, 9.243], [5.98, 1.523, 8.175], [7.895, 7.716, 9.706], [4.534, 7.5, 11.78], [8.965, 4.439, 10.039], [6.865, 0.616, 18.225], [1.67, 0.915, 8.398], [10.326, 1.927, 5.912], [8.086, 10.448, 8.028], [2.328, 4.45, 10.203], [4.47, 5.991, 12.345], [6.618, 1.146, 15.469], [7.418, 8.65, 14.99], [1.44, 4.641, 23.928], [1.237, 10.422, 18.508], [8.445, 6.086, 22.397], [8.159, 6.163, 16.494], [8.369, 8.796, 20.093], [10.246, 7.645, 19.786], [2.07, 1.93, 17.91], [2.99, 6.649, 15.307], [6.688, 2.25, 21.922], [10.094, 2.38, 19.847], [1.433, 2.197, 23.865], [1.466, 4.368, 16.555], [3.188, 3.493, 23.504], [2.716, 7.319, 18.105], [6.69, 3.5, 23.508], [1.482, 6.436, 20.234], [4.943, 9.891, 23.924], [3.372, 2.191, 19.575], [10.187, 7.493, 21.906], [3.106, 8.144, 19.932], [8.403, 1.013, 20.257], [1.306, 9.016, 20.138], [7.937, 10.489, 14.593], [5.024, 10.186, 18.203], [6.693, 10.22, 22.111], [8.446, 9.898, 23.922], [6.693, 2.208, 19.572], [3.193, 4.964, 22.112], [0.128, 3.99, 18.878], [8.549, 10.106, 18.616], [10.189, 10.219, 22.1], [4.053, 5.405, 17.452], [3.188, 2.243, 21.916], [5.219, 3.584, 19.828], [4.943, 0.834, 22.402], [10.193, 8.747, 23.49], [1.44, 0.831, 22.389], [10.182, 2.247, 21.91], [10.19, 9.015, 18.26], [1.056, 1.845, 15.201], [10.3, 6.36, 18.19], [8.441, 2.205, 23.874], [4.943, 6.082, 22.401], [5.535, 6.752, 15.812], [3.194, 8.745, 23.494], [6.703, 7.498, 21.915], [3.196, 7.491, 21.912], [3.195, 10.216, 22.104], [4.937, 4.643, 23.932], [7.155, 8.446, 17.817], [3.197, 10.171, 19.052], [1.442, 7.45, 23.86], [5.043, 1.062, 20.268], [1.643, 5.36, 18.284], [5.661, 2.661, 16.227], [8.452, 7.454, 23.872], [6.692, 4.971, 22.118], [1.441, 1.376, 20.246], [8.441, 0.838, 22.396], [1.442, 6.077, 22.393], [6.75, 7.524, 19.784], [4.936, 2.2, 23.878], [6.998, 3.331, 17.616], [4.948, 7.451, 23.87], [8.442, 4.648, 23.929], [10.192, 4.964, 22.108], [4.689, 6.384, 20.26], [6.698, 8.748, 23.5], [10.188, 3.494, 23.5], [1.444, 9.891, 23.915], [6.458, 5.839, 18.638], [8.695, 8.273, 12.061], [8.304, 3.524, 19.834], [9.996, 1.079, 18.332], [5.749, 4.05, 14.736], [0.754, 0.114, 15.359], [2.935, 4.171, 19.333], [2.052, 2.74, 16.333], [3.957, 7.203, 16.676], [6.908, 0.831, 12.708], [4.652, 1.771, 17.849], [5.151, 8.784, 19.702], [3.652, 3.008, 15.609], [4.749, 5.076, 19.048], [8.527, 4.972, 18.204], [2.485, 4.298, 12.969], [4.5, 8.894, 16.83], [8.409, 3.33, 12.36], [1.536, 9.712, 14.097], [7.056, 7.513, 16.247], [4.013, 5.071, 14.272], [8.521, 6.292, 20.185], [1.702, 10.02, 16.671], [9.539, 10.395, 15.741], [8.503, 1.616, 12.108]]}, "structure_after_r2SCAN": {"cell_angstrom": [10.5, 10.5, 29.0], "elements": "Si O Si O O O O O O Si O O O O Si Si O Si O Si O O O O Si O Si Si O O Si O O Si Si Si O O O Si O Si O O O Si Si Si Si O O O O O O O O O O O Si Si O O Si O O Si O O O O O O O Hf Hf O O Hf O O O Hf O O Hf O Hf O O Hf O Hf O O Hf Hf O O Hf O O Hf O O O O Hf Hf Hf O O O O O Hf O Hf O O O O O O O O Hf Hf O O O Hf Hf Hf O O O O O O Hf Hf O O O O O O Ge O Ge Ge O O O O Ge Pa O O O O Ge Pa O O O Ge", "tags": "0001010000110101000111100111100111110110010100100001100100011101111000111121211111212121212121111122121121212222111221222221121112212212122212221111111111111111111111111", "positions_angstrom": [[9.522, 5.212, 6.29], [1.116, 10.161, 7.501], [8.882, 2.516, 6.283], [1.899, 9.927, 11.437], [2.77, 6.05, 5.458], [9.476, 0.731, 13.145], [8.828, 3.955, 5.506], [6.67, 3.954, 8.856], [2.35, 8.626, 5.576], [1.227, 9.735, 5.911], [0.804, 7.749, 12.616], [9.471, 5.793, 12.3], [7.623, 1.512, 6.016], [4.332, 7.93, 10.19], [9.323, 7.994, 6.23], [3.446, 4.456, 9.025], [2.025, 3.406, 5.195], [4.542, 7.228, 8.741], [2.175, 1.933, 7.246], [2.914, 0.597, 11.014], [9.772, 9.547, 9.687], [0.212, 1.324, 9.018], [2.451, 2.05, 11.495], [5.944, 7.46, 7.922], [6.15, 8.318, 6.542], [4.418, 0.27, 11.576], [9.974, 7.271, 11.853], [9.476, 8.016, 9.261], [2.874, 0.587, 9.39], [8.635, 5.38, 7.658], [1.447, 2.0, 5.789], [8.598, 1.375, 10.339], [6.075, 2.051, 10.689], [7.374, 8.433, 11.077], [9.444, 4.341, 11.58], [1.988, 3.599, 11.588], [1.71, 0.561, 5.068], [4.233, 3.08, 9.246], [6.167, 7.842, 11.966], [3.375, 7.465, 6.026], [9.518, 6.581, 5.448], [5.98, 0.592, 11.371], [7.717, 8.217, 6.122], [4.475, 5.674, 9.193], [3.365, 7.484, 7.651], [2.111, 4.739, 6.172], [1.953, 8.9, 12.694], [8.258, 4.146, 8.633], [6.875, 0.624, 7.182], [3.033, 4.495, 7.467], [9.944, 7.774, 7.736], [3.454, 8.272, 12.642], [0.376, 3.621, 11.686], [5.924, 9.937, 6.635], [8.842, 2.826, 7.881], [6.769, 9.886, 10.616], [4.935, 7.755, 5.571], [0.576, 4.932, 6.67], [10.242, 9.147, 5.542], [10.372, 7.136, 10.273], [9.284, 0.484, 9.167], [5.763, 2.68, 9.24], [5.98, 1.523, 8.175], [7.909, 7.729, 9.698], [4.581, 7.474, 11.776], [8.984, 4.434, 10.034], [7.116, 0.6, 18.134], [1.67, 0.915, 8.398], [10.326, 1.927, 5.912], [8.086, 10.448, 8.028], [2.325, 4.422, 10.2], [4.544, 5.974, 12.369], [6.848, 1.129, 15.408], [7.697, 8.596, 14.848], [1.704, 4.666, 23.781], [1.499, 10.425, 18.394], [8.709, 6.111, 22.25], [8.407, 6.1, 16.35], [8.635, 8.814, 19.953], [10.518, 7.653, 19.638], [2.324, 1.942, 17.792], [3.254, 6.697, 15.191], [6.952, 2.275, 21.775], [10.359, 2.395, 19.695], [1.697, 2.222, 23.718], [1.866, 4.398, 16.355], [3.452, 3.518, 23.357], [2.984, 7.335, 17.961], [6.954, 3.525, 23.361], [1.749, 6.434, 20.082], [5.207, 9.916, 23.777], [3.624, 2.23, 19.459], [10.45, 7.518, 21.76], [3.379, 8.156, 19.794], [8.686, 1.034, 20.115], [1.571, 9.012, 20.011], [8.128, 10.46, 14.498], [5.261, 10.233, 18.083], [6.957, 10.245, 21.964], [8.71, 9.923, 23.775], [6.962, 2.225, 19.448], [3.457, 4.989, 21.965], [0.364, 3.972, 18.622], [8.818, 10.11, 18.466], [10.453, 10.244, 21.954], [4.334, 5.416, 17.303], [3.452, 2.268, 21.769], [5.461, 3.595, 19.704], [5.207, 0.86, 22.255], [10.457, 8.772, 23.343], [1.704, 0.856, 22.242], [10.445, 2.272, 21.763], [10.467, 9.021, 18.125], [1.203, 1.875, 15.126], [10.572, 6.37, 18.041], [8.705, 2.23, 23.727], [5.207, 6.107, 22.254], [5.774, 6.783, 15.693], [3.458, 8.77, 23.347], [6.967, 7.523, 21.768], [3.46, 7.516, 21.765], [3.459, 10.241, 21.957], [5.201, 4.668, 23.785], [7.473, 8.386, 17.675], [3.45, 10.178, 18.931], [1.706, 7.475, 23.713], [5.302, 1.083, 20.127], [1.906, 5.38, 18.116], [5.911, 2.664, 16.127], [8.716, 7.479, 23.726], [6.956, 4.996, 21.972], [1.692, 1.398, 20.11], [8.704, 0.864, 22.249], [1.706, 6.102, 22.246], [7.016, 7.549, 19.635], [5.2, 2.225, 23.731], [7.244, 3.318, 17.534], [5.212, 7.476, 23.724], [8.706, 4.673, 23.782], [10.455, 4.99, 21.961], [4.935, 6.403, 20.108], [6.962, 8.773, 23.353], [10.452, 3.519, 23.353], [1.708, 9.916, 23.768], [6.731, 5.82, 18.537], [8.719, 8.341, 12.036], [8.586, 3.537, 19.708], [10.26, 1.081, 18.198], [5.918, 4.11, 14.697], [0.919, 0.141, 15.285], [3.183, 4.194, 19.181], [2.3, 2.708, 16.207], [4.221, 7.261, 16.549], [6.958, 0.834, 12.679], [4.902, 1.8, 17.73], [5.426, 8.798, 19.547], [3.89, 2.894, 15.449], [5.018, 5.088, 18.905], [8.798, 4.977, 18.094], [2.653, 4.188, 12.934], [4.762, 8.942, 16.704], [8.402, 3.347, 12.35], [1.642, 9.788, 13.97], [7.327, 7.466, 16.107], [4.128, 4.999, 14.265], [8.797, 6.299, 20.004], [1.94, 10.05, 16.54], [9.708, 10.416, 15.671], [8.525, 1.641, 12.055]]}, "run_times": ["melt and quench of 2 cells with the learned potential PET-MAD, 64 runs (169 atoms): 3,075 to 6,263 s each on 4 vCPUs (AMD EPYC, Intel Xeon).", "r²SCAN relaxation, 128 runs (169 atoms): 196 to 2,552 s each on 16 vCPUs (AMD EPYC, Intel Xeon).", "HSE06 single point, 4 runs (169 atoms): 433 to 587 s each on 16 vCPUs (AMD EPYC)."]}